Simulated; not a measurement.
{"formula": "Sr3GaN3", "space_group": "P6_3/m", "property": "point defect", "of": {"defect": "Li on Sr's site"}, "method": {"name": "r²SCAN supercell at one k-point, searched from several starting structures in PBEsol, corrected for its size, and set against HSE06's band edges", "program": "VASP 6.6.1, with our DFT code for the band edges and the permittivity, and pydefect 0.10.1 for the correction", "known_error": "Twenty-four acceptors' levels were 0.26 eV from measured ones on average, and mostly too deep; formation energies were 0.5 eV off for Schottky and Frenkel pairs, nearly all in halides, and a like calculation of neutral oxygen vacancies was 0.8 eV off."}, "notes": ["Charges from +1 to −1 were calculated, in a supercell of 84 atoms whose images lie 10.8 Å apart. There, at one mean-value k-point, away from Γ, VASP relaxed nine defect structures with PBEsol, and then, with r²SCAN, the best at each charge that the defect held. A relaxation stops, often at its first step in the second functional, once it is predicted to gain under 4 meV more in the first or 8 meV in the second, and that gain is counted. One that runs out of steps may have up to 50 meV left. The size correction (after Kumagai and Oba) uses a static permittivity of 13.7 to 14.3 by axis.", "N₂ is taken as no richer than at 1000 K and 1 bar, and all else is at 0 K."], "caution": "Some of these results are doubtful; see the notes after them.", "structure": {"cell": {"a": 7.57, "c": 5.408}, "sites": [["Sr", "6h", 0.358, 0.0719, 0.25], ["Ga", "2c", "1/3", "2/3", 0.25], ["N", "6h", 0.0956, 0.693, 0.25]], "relaxed_in": "r²SCAN", "starting_structure": "a measured one from the Crystallography Open Database"}, "values": {"host_band_gap_eV": 1.42, "stable_charges": [0, -1], "transition_levels": [{"charges": "0/-1", "above_valence_band_eV": 0.6, "below_conduction_band_eV": 0.83}], "formation_energy_with_fermi_level_at_valence_band_top_eV": {"+1": 3.26, "0": 2.55, "-1": 3.15}, "formation_energy_with_fermi_level_in_mid_gap_eV": 2.43, "growth_for_these_energies": {"favours_the_defect": "most", "chemical_potentials_from_elements_at_0_K_eV": {"Li": -0.3, "Sr": -0.51}, "in_equilibrium_with": ["N₂ gas at 1000 K and 1 bar", "solid Li₃GaN₂ from the Materials Project"]}, "unpaired_electrons": {"0": 1, "-1": 0}, "capture_of_a_carrier": {"charge_before": 0, "captures": "electron", "zero_phonon_line_eV": 0.83, "relaxation_energy_eV": 0.3, "mean_phonon_energy_meV": 44, "huang_rhys_factor": 6.9, "classical_barrier_to_nonradiative_capture_eV": 0.23, "emission_peak_if_radiative_eV": 0.52, "emission_width_at_300_K_eV": 0.33}}, "ground_state": {"method": "r²SCAN", "program": "our DFT code", "energy_above_hull_meV_per_atom": 0, "magnetic_order": "none"}, "notes_on_the_results": {"notes": ["Aligned by the mean electrostatic potential, HSE06's valence-band top lies 0.47 eV below r²SCAN's, and its conduction-band bottom 0.06 eV above r²SCAN's, whose gap is 0.89 eV with the supercell's settings. Unless it is said below, a deep level stays put while those edges move, so its depth changes by that edge's shift.", "At a charge of −1, it has 3 N at 2.25 to 2.31 Å and 1 Ga at 2.52 Å, where Sr had 5 N at 2.55 to 2.72 Å and 1 Ga at 2.98 Å (of which 2 N are now 3.39 Å away), and lies 0.7 Å off the site. At a charge of 0, with one unpaired electron and 45% of the atoms' spin on one N, it has 3 N at 2.22 to 2.29 Å and 1 Ga at 2.50 Å, where Sr had 5 N at 2.55 to 2.72 Å and 1 Ga at 2.98 Å (of which 2 N are now 3.41 Å away), and lies 0.7 Å off the site.", "At a charge of 0 the defect can capture an electron from the conduction-band bottom, which frees 0.83 eV. The atoms then move, by 1.5 amu^½ Å in mass-weighted distance, and give 0.30 eV to phonons, so the emission peaks at 0.52 eV. Of that relaxation, 0.15 eV is the correction for the cell's size, mostly for the ions' polarisation beyond it. The motion and its forces are only those within the cell. By the forces that set off that motion, the phonons' mean energy is 44 meV, and so the Huang–Rhys factor is 6.9. That makes the band 0.27 eV wide at half its height in the cold, and 0.33 eV at 300 K. The two states' parabolas cross 0.23 eV up, which is the classical barrier to capture without light. Any error in HSE06's gap passes into these energies. Stiff modes rule the phonons' mean energy, so the Huang–Rhys factor is a lower bound. In our tests in GaN, this method's emission peaks were 0.15 to 0.9 eV too low.", "At a charge of +1, where it isn't stable, the last carriers may be the band's own, which only so small a cell holds near the defect. Only the nearest neighbours are listed, so longer bonds may be left out.", "The remaining notes are on the crystal's structure and ground state.", "At its size, the gap in r²SCAN is typically 20 to 40% too narrow, by our tests, and can be under half the real one."]}, "run_times": {"this_property": ["Our DFT code, r²SCAN single point (14 atoms, 45 k-points): 5 s on 4 vCPUs (Intel Xeon 6975P-C).", "Our DFT code, HSE06 single point with band energies (14 atoms, 80 k-points, bands at 1 k-point): 49 s on 16 vCPUs (AMD EPYC).", "Our DFT code, r²SCAN single point with band energies (14 atoms, 96 k-points, bands at 4 k-points): 10 s on 4 vCPUs (AMD EPYC).", "Our DFT code, r²SCAN DFPT Γ-point phonons, permittivity and Born charges with their ground state (14 atoms, 96 k-points, further k-points of its own for the field's response): 2.0 min on 4 vCPUs (AMD EPYC 9R45).", "pydefect, finite-size charge corrections, 22 runs: 2 to 7 s each on 4 vCPUs (AMD EPYC), summing to 79 s.", "Its runs, timed or not, include those on the perfect crystal, and any on an element, but not those behind its hull of competing phases."]}}